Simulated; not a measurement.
{"formula": "LiSr2YTe4", "space_group": "P2/m", "property": "orbital make-up of the electronic states", "method": {"name": "r²SCAN+rVV10, with Löwdin's projections of the states", "program": "our DFT code", "known_error": "In our tests on 61 crystals, our DFT code and VASP agreed within 0.05 eV on a centre and 1 point on a share nine times in ten, but another choice of orbitals often changes a share by 10 to 60% of itself, and typically moves a centre by 0.1 eV, or by 0.3 for an early metal's d and 0.7 for a metal's p."}, "notes": ["Our DFT code projects the states on free atoms' orbitals, made orthogonal by Löwdin's method, and our own script averages over energy, so counts and shares are approximate.", "A shell's centre is the mean energy of the middle 80% of its filled states, over all its element's atoms, and its marks are the means around their 10% and 90% points. Its count includes its share of the bonds, so a formally empty shell has one too.", "Energies are from the valence-band top, and states are counted down to −17 eV. A shell may have gaps between its marks, so its centre is a mean and needn't be a level. Weight in a distant band can pull a mark far out, and the centre too.", "The shares of the highest filled and the lowest empty state are means over any states that are degenerate with them. Those within 0.3 eV can differ, since a flatter band nearby can outweigh that state.", "The rest of the states lies in shells that aren't named, such as most elements' outer s, or in no orbital, as between the atoms. Most metals' empty p shells aren't projected on, so their neighbours' counts and shares take in part of that weight.", "The empty d shell of Sr is projected on for the shares, and not for the counts.", "The d shells of Sr and Y are wide enough to take in part of the neighbours' states, so their weight in the filled states can be too high.", "These states are calculated without spin–orbit coupling, which would split Te 5p.", "The remaining notes are on the crystal's structure and ground state.", "Without spin–orbit coupling, a narrow gap in r²SCAN+rVV10 of a compound of Sb, Te, Hg or Tl can be too wide as well as too narrow.", "With spin–orbit coupling a gap in r²SCAN+rVV10 is usually too narrow, so it needn't be nearer the real one than the gap without."], "values": {"filled_shells": {"Y 4d": {"electrons_per_atom": 1.8, "centre_eV": null, "lower_mark_eV": null, "upper_mark_eV": -1.1}, "Te 5s": {"electrons_per_atom": 1.8, "centre_eV": -10.14, "lower_mark_eV": -10.6, "upper_mark_eV": -9.7}, "Te 5p": {"electrons_per_atom": 5.1, "centre_eV": -1.71, "lower_mark_eV": -2.9, "upper_mark_eV": -0.6}}, "shares_within_0.3_eV_of_the_valence_band_top_percent": {"Te 5p": 92, "Sr 4d": 4, "Y 4d": 2, "the rest": 2}, "shares_within_0.3_eV_of_the_conduction_band_bottom_percent": {"Y 4d": 60, "Sr 4d": 32, "Te 5p": 4, "the rest": 4}, "shares_of_the_highest_filled_state_percent": {"Te 5p": 98, "the rest": 2}, "shares_of_the_lowest_empty_state_percent": {"Y 4d": 58, "Sr 4d": 38, "Te 5p": 1, "the rest": 4}}, "structure": {"cell": {"a": 7.812, "b": 4.53, "c": 7.806, "beta": 108.91}, "sites": [["Li", "1a", 0, 0, 0], ["Sr", "1e", 0.5, 0.5, 0], ["Sr", "1g", 0.5, 0, 0.5], ["Y", "1f", 0, 0.5, 0.5], ["Te", "2m", 0.227, 0, 0.7438], ["Te", "2n", 0.2282, 0.5, 0.2461]], "relaxed_in": "r²SCAN+rVV10", "starting_structure": "a calculated one from the Alexandria database"}, "ground_state": {"method": "r²SCAN+rVV10", "program": "our DFT code", "energy_above_hull_meV_per_atom": 47, "magnetic_order": "none"}, "notes_on_the_results": {"notes": ["Part of Y 4d lies far down, among the s bands, which pull its lower mark down to −8.7 eV, and can pull its centre too, which comes out at −2.59 eV, so neither is given as a value."]}, "run_times": {"this_property": ["Our DFT code, r²SCAN+rVV10 single point with density of states, 2 runs (8 atoms, 96 k-points, 768-point k-mesh for the density of states): 41 to 44 s each on 16 vCPUs (Intel Xeon).", "Of these, the runs added for the analysis of the shells (methods run: r²SCAN+rVV10) used 12 vCPU-minutes.", "Of these, the runs added for the analysis of the band edges (methods run: r²SCAN+rVV10) used 11 vCPU-minutes.", "A calculation may also rest on runs that weren't added for it."]}}